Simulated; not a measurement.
{"formula": "YbNi5Si3", "space_group": "Pnma", "property": "relaxed structure and formation energy", "method": {"name": "r²SCAN", "program": "our DFT code", "known_error": "On alloys and other crystals with few anions or none in our tests, it missed measured formation enthalpies by 0.05 eV per atom and volumes by 1.5% on average. Its competing phases and elements may have used any of our builds. Put on one zero, their energies agreed within 0.13 meV per atom in nine of ten, but about one magnetic run in fifty ended in another state."}, "notes": ["A learned potential took the relaxation's first steps, and DFT finished it. No distortion of lower symmetry was looked for, except any that an order of spins or orbitals brings, so the crystal may be unstable against one.", "The values with spin–orbit coupling rest on a further run, with no atom moved and the spins started along c. All the others leave it out. In our tests on six compounds, our DFT code and VASP differed by 0.01 eV per atom on average in the coupling's effect on the formation energy.", "The hull is built from a list of measured and predicted phases of these elements, in the same method. Most of those were relaxed by a learned potential and then loosely by DFT, which in a few left the potential's cell as it was.", "In our tests the cohesive energies of 22 transition metals missed by 0.4 eV per atom on average, and a compound carries its elements' errors in proportion.", "The states at the Fermi level are averaged over about 0.1 eV.", "A label such as Ni1 counts that element's sites, in the structure's order.", "The formation energy is relative to fcc Yb, ferromagnetic fcc Ni and diamond Si.", "Our list of phases has no other structure of this formula, so none was compared.", "r²SCAN binds trivalent Yb too weakly, by about 0.6 eV for each Yb atom beyond its usual error, and divalent YbCl₂ by 0.4, in our tests against measurement. It also puts Yb's filled 4f levels too high, which narrows the gap of a compound of divalent Yb or closes it."], "caution": "Some of these results are doubtful; see the notes after them.", "structure": {"cell": {"a": 18.509, "b": 3.72, "c": 6.623}, "sites": [["Yb", "4c", 0.143, 0.25, 0.1237], ["Ni", "4c", 0.014, 0.25, 0.3834], ["Ni", "4c", 0.1156, 0.25, 0.6412], ["Ni", "4c", 0.294, 0.25, 0.9363], ["Ni", "4c", 0.2998, 0.25, 0.3176], ["Ni", "4c", 0.4953, 0.25, 0.6331], ["Si", "4c", 0.2387, 0.25, 0.6266], ["Si", "4c", 0.4146, 0.25, 0.916], ["Si", "4c", 0.4252, 0.25, 0.3464]], "relaxed_in": "r²SCAN", "before_relaxation": {"source": "a calculated one from the Materials Project", "space_group": "Pnma", "cell": {"a": 18.693, "b": 3.772, "c": 6.681}, "sites": [["Yb", "4c", 0.1432, 0.25, 0.1224], ["Ni", "4c", 0.0147, 0.25, 0.3817], ["Ni", "4c", 0.1148, 0.25, 0.6448], ["Ni", "4c", 0.294, 0.25, 0.9293], ["Ni", "4c", 0.2988, 0.25, 0.3138], ["Ni", "4c", 0.4946, 0.25, 0.6316], ["Si", "4c", 0.2373, 0.25, 0.6213], ["Si", "4c", 0.415, 0.25, 0.9164], ["Si", "4c", 0.4248, 0.25, 0.3455]]}}, "values": {"formation_energy_eV_per_atom": -0.664, "energy_above_hull_meV_per_atom": 0, "cohesive_energy_eV_per_atom": 5.03, "band_gap_eV": 0.0, "states_at_fermi_level_per_eV_per_atom": 0.8, "unenhanced_sommerfeld_coefficient_mJ_per_K2_per_mol_of_atoms": 1.88, "density_g_per_cm3": 8.02, "volume_Å3_per_atom": 12.67, "magnetic_order": "antiferromagnetic", "kind_of_order_is_decided_in_this_method": false, "net_moment_μB_per_formula_unit": 0.0, "formation_energy_with_spin_orbit_eV_per_atom": -0.674, "band_gap_with_spin_orbit_eV": 0.0, "states_at_fermi_level_with_spin_orbit_per_eV_per_atom": 1.11, "dimensions_of_bonding": 3, "is_polar": false, "nearest_neighbours_Å": {"Ni–Si": 2.24, "Yb–Si": 2.87}, "neighbours": {"Yb": "6 Si (2 at 2.87, 2 at 2.89 and 2 at 2.90 Å) and 11 Ni at 2.94 to 3.23 Å", "Ni1": "4 Si (1 at 2.24, 1 at 2.27 and 2 at 2.29 Å), 5 Ni (2 at 2.47, 2 at 2.50 and 1 at 2.54 Å) and 1 Yb at 2.94 Å", "Ni2": "5 Si (1 at 2.28, 2 at 2.42 and 2 at 2.45 Å), 8 Ni at 2.54 to 3.04 Å and 1 Yb at 3.23 Å", "Ni3": "4 Si (1 at 2.24, 1 at 2.29 and 2 at 2.33 Å), 5 Ni (1 at 2.53, 2 at 2.66 and 2 at 2.85 Å) and 3 Yb (2 at 3.02 and 1 at 3.06 Å)", "Ni4 and Ni5": "4 Si at 2.30 to 2.40 Å, 5 Ni at 2.50 to 2.70 Å and 3 Yb at 2.95 to 3.22 Å", "Si1": "7 Ni at 2.28 to 2.36 Å and 2 Yb at 2.87 Å", "Si2 and Si3": "7 Ni at 2.24 to 2.45 Å, 1 Si at 2.86 Å and 2 Yb at 2.89 to 2.90 Å"}, "shortest_distances_of_other_pairs_Å": {"Yb–Yb": 3.72}, "lowest_mixture_of_other_formulas": [{"formula": "YbNi3Si2", "space_group": "C2/m", "share_of_atoms": 0.667, "formation_energy_eV_per_atom": -0.698, "structure_is_by_analogy": true}, {"formula": "Ni2Si", "space_group": "Pnma", "share_of_atoms": 0.333, "formation_energy_eV_per_atom": -0.529, "structure_is_from": "the Materials Project"}], "energy_above_that_mixture_meV_per_atom": -23}, "notes_on_the_results": {"notes": ["The relaxed crystal is itself among the listed phases, one from the Materials Project, and the Materials Project or the COD lists a sample in its space group.", "The magnetic order is undecided, since the lowest states are too close to rank with confidence. DFT often gives a metal weak moments that the real one lacks, so this one's may not be real.", "Spin–orbit coupling's change in the states at the Fermi level is so large that it may come from a sharp peak in the density of states, and is then unreliable.", "Spin–orbit coupling takes its largest spin moment from 0.34 to 0.16 μB."]}, "run_times": {"relaxation_and_ground_state": ["The learned potential PET-OMat, first guess at the structure, which DFT may not use (36 atoms): 12 s on 4 vCPUs (AMD EPYC).", "Our DFT code, r²SCAN single point (36 atoms, 20 k-points, spin-polarised): 1.8 min on 4 vCPUs (Intel Xeon).", "Our DFT code, r²SCAN single point, 15 runs: from 22 s (36 atoms, 80 k-points, light settings) to 6.3 min (72 atoms, 40 k-points, spin-polarised, light settings) on 16 vCPUs (Intel Xeon), summing to 35 min.", "Our DFT code, r²SCAN relaxation (36 atoms, 100 k-points, spin-polarised, 5 steps): 1.8 min on 16 vCPUs (Intel Xeon).", "Our DFT code, r²SCAN single point with band energies, 2 runs (72 atoms, 100 k-points, bands at 54 k-points, spin-polarised): 5.3 to 8.7 min each on 16 vCPUs (Intel Xeon).", "Our DFT code, r²SCAN single point with density of states (72 atoms, 30 k-points, 240-point k-mesh for the density of states, spin-polarised): 4.9 min on 16 vCPUs (Intel Xeon).", "Our DFT code, r²SCAN+SOC single point with density of states (72 atoms, 30 k-points, 240-point k-mesh for the density of states): 38 min on 16 vCPUs (Intel Xeon).", "Together these used 25 vCPU-hours."]}}